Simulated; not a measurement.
{"formula": "Cu2FeSbO6", "space_group": "P1", "property": "Bader charges", "method": {"name": "r²SCAN+U (U = 3 eV on Cu and 2.5 eV on Fe), with Bader's analysis of the density", "program": "our DFT code", "known_error": "In our tests on over 100 crystals, our DFT code's and VASP's mean charges of an element differed by 0.01 e in the median, and by about 0.3 e at most, in perchlorates, where our DFT code's match a calculation with all the electrons."}, "notes": ["A Bader charge is not an oxidation state: in a salt it's usually smaller, and in an alloy it also counts how the atoms share the space.", "Our own script averages the atoms' charges, and gives any maximum of the density on a bond between two like atoms of a non-metal or metalloid to those atoms.", "The values leave out spin–orbit coupling.", "The remaining notes are on the crystal's structure and ground state.", "In our tests on ten oxides and oxychlorides of divalent Cu, the gap in r²SCAN with a U missed measured ones by 0.4 eV on average, and was from 1.0 too narrow to 0.4 too wide.", "r²SCAN+U can choose the wrong magnetic order, or give one to a crystal that really has none.", "Where Cu is beyond divalent, the gap and the moments can be false: r²SCAN with a U gave both to LaCuO₃, whose films are paramagnetic metals (Wang et al., arXiv:2504.07369, 2025).", "With a U, an order of the d orbitals can distort a crystal far more than it really does."], "caution": "The crystal's structure or ground state is in some doubt; see the notes after the results.", "values": {"mean_charges_e": {"Cu": 1.24, "Fe": 1.97, "Sb": 3.03, "O": -1.25}, "mean_basin_volumes_Å3": {"Cu": 9.1, "Fe": 7.8, "Sb": 9.1, "O": 11.8}}, "structure": {"cell": {"a": 5.099, "b": 5.175, "c": 5.405, "alpha": 64.25, "beta": 62.3, "gamma": 60.76}, "sites": [["Cu", "1a", 0, 0, 0], ["Cu", "1a", 0.492, 0.4913, 0.5184], ["Fe", "1a", 0.2102, 0.2057, 0.3814], ["Sb", "1a", 0.6994, 0.6981, 0.9014], ["O", "1a", 0.0824, 0.8079, 0.6915], ["O", "1a", 0.3255, 0.5752, 0.2107], ["O", "1a", 0.4021, 0.0654, 0.7125], ["O", "1a", 0.6008, 0.9377, 0.1664], ["O", "1a", 0.7953, 0.4406, 0.6704], ["O", "1a", 0.9174, 0.3169, 0.1789]], "relaxed_in": "r²SCAN+U (U = 3 eV on Cu and 2.5 eV on Fe)", "starting_structure": "a calculated one from the Alexandria database"}, "ground_state": {"method": "r²SCAN+U", "program": "our DFT code", "energy_above_hull_meV_per_atom": 73, "magnetic_order": "antiferromagnetic"}, "notes_on_the_results": {"notes": ["The remaining notes are on the crystal's structure and ground state.", "The crystal's relaxation began in space group R3 with 10 atoms in the primitive cell, and didn't keep that symmetry."]}, "run_times": {"this_property": ["Our DFT code, r²SCAN+U single point with Bader charges (20 atoms, 196 k-points, spin-polarised): 54 s on 16 vCPUs (AMD EPYC)."]}}